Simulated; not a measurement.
{"material": "amorphous Nb₀.₈Hf₀.₂O₂.₀₆N₀.₂₃ on GaN", "family": "amorphous insulators on GaN and silicon carbide", "design": {"channel": "GaN", "host": "Nb", "guest": "Hf", "share": 0.2, "nitrogen": 0.1}, "what": "one periodic stack of amorphous Nb₀.₈Hf₀.₂O₂.₀₆N₀.₂₃ and GaN(0001), with two interfaces", "formula": "Ga120Hf6Nb24H18N128O69", "method": "Quenched from the melt with the learned potential PET-MAD, and partly relaxed in r²SCAN with the channel's inner planes held. The barriers use this stack's line-up, HSE06 edges for the channel, and dielectric-dependent PBE0 edges for the vibrating glass. The channel is two mirrored halves, whose backs are capped with hydrogen and face each other across a gap.", "check_against_measurements": {"summary": "Barriers for holes were compared with 18 photoemission values from three groups, mostly of simple oxides on GaN. A change of insulator within one group's values was 0.63 eV off, against 1.03 eV for predicting no change, but among the metal oxides alone it was hardly better than predicting no change. Barriers for electrons failed the same check (1.6 eV off, no better than no change), and oxynitrides, the interface's own dipole and the other properties are unchecked.", "properties": {"barrier for holes": {"bar": "missed, with an error in a change of 0.63 eV, where 0.5 was allowed and predicting no change gives 1.03", "least_change_taken_as_resolved": "0.65 eV"}}, "failed": {"barrier for electrons": "an error in a change of 1.63 eV, against a bar of 0.50 and 1.60 for predicting no change"}}, "known_limit": "Against 12 measured cases on GaN and SiC, ten of this method's conduction edges were within about 0.8 eV, as often high as low. MgO's was about 3 eV too low, and that of an oxide of Al and Ti 1.5 eV too high. So a change in the barrier for electrons between insulators was no better than predicting none.", "caveats": ["By our own rule, a cell is partly crystallised if its cations' strongest Bragg peak is over half a perfect crystal's. Glassy ones have 0.15 to 0.4 of it, and some lie between.", "The hybrid's gaps of these glasses can miss those of real films by about 2 eV either way. Silica's is 9.9 eV against a measured 8.9 (Afanas'ev and Stesmans, 2000), and MgO's barriers on GaN are 2.3 eV for holes and 0.1 for electrons, against a measured 1.2 and 2.8 (Supardan and colleagues, 2019)."], "quench_ps": 13.8, "partly_crystallised": false, "strongest_bragg_peak_of_the_cations": 0.341, "barriers_ev": {"electrons": 0.509, "holes": 0.625}, "r2scan_gap_at_one_k_point_ev": 0.043, "largest_force_left_ev_angstrom": 0.158, "structure_from_learned_potential": {"lattice_angstrom": [[9.567, 5.524, 0.0], [-9.567, 5.524, 0.0], [0.0, 0.0, 46.608]], "sites_fractional": [["Ga", 0.9993, 0.4984, 0.6011], ["Ga", 0.1657, 0.835, 0.6001], ["Ga", 0.0008, 0.0031, 0.6008], ["Ga", 0.1663, 0.3354, 0.6015], ["Ga", 0.3321, 0.6656, 0.6013], ["Ga", 0.3323, 0.1688, 0.6004], ["Ga", 0.5, 0.5049, 0.6033], ["Ga", 0.6678, 0.834, 0.6012], ["Ga", 0.5008, 0.0026, 0.602], ["Ga", 0.6657, 0.3345, 0.6], ["Ga", 0.8317, 0.6671, 0.6004], ["Ga", 0.8302, 0.1677, 0.6028], ["N", 0.1662, 0.6668, 0.5883], ["N", 0.3344, 0.0025, 0.588], ["N", 0.1658, 0.1695, 0.5875], ["N", 0.3333, 0.5011, 0.5888], ["N", 0.499, 0.8338, 0.589], ["N", 0.4995, 0.3384, 0.589], ["N", 0.6644, 0.6663, 0.5876], ["N", 0.8332, 0.0028, 0.5883], ["N", 0.6653, 0.1667, 0.5877], ["N", 0.8338, 0.5009, 0.5883], ["N", 0.9991, 0.835, 0.5885], ["N", 0.9983, 0.3307, 0.5882], ["Ga", 0.1666, 0.6662, 0.5459], ["Ga", 0.3341, 0.0006, 0.5459], ["Ga", 0.1663, 0.1672, 0.5457], ["Ga", 0.3336, 0.5, 0.5462], ["Ga", 0.5, 0.8335, 0.5463], ["Ga", 0.4999, 0.3346, 0.5462], ["Ga", 0.6658, 0.6663, 0.5459], ["Ga", 0.8334, 0.0008, 0.5462], ["Ga", 0.6669, 0.1662, 0.5459], ["Ga", 0.8337, 0.5, 0.5459], ["Ga", 0.9998, 0.8337, 0.5459], ["Ga", 0.9996, 0.3323, 0.5462], ["N", 0.0, 0.5, 0.5325], ["N", 0.1667, 0.8333, 0.5325], ["N", 0.0, 0.0, 0.5325], ["N", 0.1667, 0.3333, 0.5325], ["N", 0.3333, 0.6667, 0.5325], ["N", 0.3333, 0.1667, 0.5325], ["N", 0.5, 0.5, 0.5325], ["N", 0.6667, 0.8333, 0.5325], ["N", 0.5, 0.0, 0.5325], ["N", 0.6667, 0.3333, 0.5325], ["N", 0.8333, 0.6667, 0.5325], ["N", 0.8333, 0.1667, 0.5325], ["Ga", 0.0, 0.5, 0.4905], ["Ga", 0.1667, 0.8333, 0.4905], ["Ga", 0.0, 0.0, 0.4905], ["Ga", 0.1667, 0.3333, 0.4905], ["Ga", 0.3333, 0.6667, 0.4905], ["Ga", 0.3333, 0.1667, 0.4905], ["Ga", 0.5, 0.5, 0.4905], ["Ga", 0.6667, 0.8333, 0.4905], ["Ga", 0.5, 0.0, 0.4905], ["Ga", 0.6667, 0.3333, 0.4905], ["Ga", 0.8333, 0.6667, 0.4905], ["Ga", 0.8333, 0.1667, 0.4905], ["N", 0.1667, 0.6667, 0.4768], ["N", 0.3333, 1.0, 0.4768], ["N", 0.1667, 0.1667, 0.4768], ["N", 0.3333, 0.5, 0.4768], ["N", 0.5, 0.8333, 0.4768], ["N", 0.5, 0.3333, 0.4768], ["N", 0.6667, 0.6667, 0.4768], ["N", 0.8333, 1.0, 0.4768], ["N", 0.6667, 0.1667, 0.4768], ["N", 0.8333, 0.5, 0.4768], ["N", 0.0, 0.8333, 0.4768], ["N", 1.0, 0.3333, 0.4768], ["Ga", 0.1667, 0.6667, 0.4348], ["Ga", 0.3333, 1.0, 0.4348], ["Ga", 0.1667, 0.1667, 0.4348], ["Ga", 0.3333, 0.5, 0.4348], ["Ga", 0.5, 0.8333, 0.4348], ["Ga", 0.5, 0.3333, 0.4348], ["Ga", 0.6667, 0.6667, 0.4348], ["Ga", 0.8333, 1.0, 0.4348], ["Ga", 0.6667, 0.1667, 0.4348], ["Ga", 0.8333, 0.5, 0.4348], ["Ga", 0.0, 0.8333, 0.4348], ["Ga", 1.0, 0.3333, 0.4348], ["N", 0.0, 0.5, 0.4211], ["N", 0.1667, 0.8333, 0.4211], ["N", 0.0, 0.0, 0.4211], ["N", 0.1667, 0.3333, 0.4211], ["N", 0.3333, 0.6667, 0.4211], ["N", 0.3333, 0.1667, 0.4211], ["N", 0.5, 0.5, 0.4211], ["N", 0.6667, 0.8333, 0.4211], ["N", 0.5, 0.0, 0.4211], ["N", 0.6667, 0.3333, 0.4211], ["N", 0.8333, 0.6667, 0.4211], ["N", 0.8333, 0.1667, 0.4211], ["Ga", 0.0, 0.5, 0.3791], ["Ga", 0.1667, 0.8333, 0.3791], ["Ga", 0.0, 0.0, 0.3791], ["Ga", 0.1667, 0.3333, 0.3791], ["Ga", 0.3333, 0.6667, 0.3791], ["Ga", 0.3333, 0.1667, 0.3791], ["Ga", 0.5, 0.5, 0.3791], ["Ga", 0.6667, 0.8333, 0.3791], ["Ga", 0.5, 0.0, 0.3791], ["Ga", 0.6667, 0.3333, 0.3791], ["Ga", 0.8333, 0.6667, 0.3791], ["Ga", 0.8333, 0.1667, 0.3791], ["N", 0.1667, 0.6667, 0.3654], ["N", 0.3333, 1.0, 0.3654], ["N", 0.1667, 0.1667, 0.3654], ["N", 0.3333, 0.5, 0.3654], ["N", 0.5, 0.8333, 0.3654], ["N", 0.5, 0.3333, 0.3654], ["N", 0.6667, 0.6667, 0.3654], ["N", 0.8333, 1.0, 0.3654], ["N", 0.6667, 0.1667, 0.3654], ["N", 0.8333, 0.5, 0.3654], ["N", 0.0, 0.8333, 0.3654], ["N", 1.0, 0.3333, 0.3654], ["H", 0.3333, 1.0, 0.3435], ["H", 0.1667, 0.1667, 0.3435], ["H", 0.3333, 0.5, 0.3435], ["H", 0.5, 0.8333, 0.3435], ["H", 0.6667, 0.6667, 0.3435], ["H", 0.6667, 0.1667, 0.3435], ["H", 0.8333, 0.5, 0.3435], ["H", 0.0, 0.8333, 0.3435], ["H", 1.0, 0.3333, 0.3435], ["Ga", 0.0001, 0.5015, 0.0017], ["Ga", 0.1657, 0.8321, 0.0013], ["Ga", 0.9996, 0.9976, 0.9999], ["Ga", 0.1676, 0.3325, 0.0008], ["Ga", 0.3342, 0.6663, 0.0016], ["Ga", 0.3329, 0.165, 0.9997], ["Ga", 0.5003, 0.4988, 0.0006], ["Ga", 0.6659, 0.8336, 0.0024], ["Ga", 0.4997, 0.0005, 0.0011], ["Ga", 0.6681, 0.3344, 0.9992], ["Ga", 0.8319, 0.6656, 0.001], ["Ga", 0.8359, 0.1702, 0.9992], ["N", 0.167, 0.666, 0.0144], ["N", 0.3323, 0.9994, 0.0142], ["N", 0.165, 0.1634, 0.0135], ["N", 0.3346, 0.5002, 0.0138], ["N", 0.5005, 0.8349, 0.0144], ["N", 0.5011, 0.3322, 0.0138], ["N", 0.6643, 0.6659, 0.0146], ["N", 0.835, 0.0034, 0.0132], ["N", 0.6678, 0.1673, 0.0131], ["N", 0.8323, 0.4996, 0.0143], ["N", 0.9996, 0.8319, 0.0139], ["N", 0.0021, 0.3343, 0.0137], ["Ga", 0.1666, 0.6666, 0.0562], ["Ga", 0.3333, 0.0003, 0.0559], ["Ga", 0.1666, 0.1659, 0.0556], ["Ga", 0.3339, 0.5, 0.0559], ["Ga", 0.5001, 0.8338, 0.0562], ["Ga", 0.5004, 0.3331, 0.0556], ["Ga", 0.6661, 0.666, 0.0562], ["Ga", 0.8342, 0.0013, 0.0556], ["Ga", 0.6672, 0.1672, 0.0554], ["Ga", 0.8327, 0.4997, 0.056], ["Ga", 1.0, 0.8332, 0.0559], ["Ga", 0.0003, 0.3332, 0.0558], ["N", 0.0, 0.5, 0.0695], ["N", 0.1667, 0.8333, 0.0695], ["N", 0.0, 0.0, 0.0695], ["N", 0.1667, 0.3333, 0.0695], ["N", 0.3333, 0.6667, 0.0695], ["N", 0.3333, 0.1667, 0.0695], ["N", 0.5, 0.5, 0.0695], ["N", 0.6667, 0.8333, 0.0695], ["N", 0.5, 0.0, 0.0695], ["N", 0.6667, 0.3333, 0.0695], ["N", 0.8333, 0.6667, 0.0695], ["N", 0.8333, 0.1667, 0.0695], ["Ga", 0.0, 0.5, 0.1114], ["Ga", 0.1667, 0.8333, 0.1114], ["Ga", 0.0, 0.0, 0.1114], ["Ga", 0.1667, 0.3333, 0.1114], ["Ga", 0.3333, 0.6667, 0.1114], ["Ga", 0.3333, 0.1667, 0.1114], ["Ga", 0.5, 0.5, 0.1114], ["Ga", 0.6667, 0.8333, 0.1114], ["Ga", 0.5, 0.0, 0.1114], ["Ga", 0.6667, 0.3333, 0.1114], ["Ga", 0.8333, 0.6667, 0.1114], ["Ga", 0.8333, 0.1667, 0.1114], ["N", 0.1667, 0.6667, 0.1252], ["N", 0.3333, 1.0, 0.1252], ["N", 0.1667, 0.1667, 0.1252], ["N", 0.3333, 0.5, 0.1252], ["N", 0.5, 0.8333, 0.1252], ["N", 0.5, 0.3333, 0.1252], ["N", 0.6667, 0.6667, 0.1252], ["N", 0.8333, 1.0, 0.1252], ["N", 0.6667, 0.1667, 0.1252], ["N", 0.8333, 0.5, 0.1252], ["N", 0.0, 0.8333, 0.1252], ["N", 1.0, 0.3333, 0.1252], ["Ga", 0.1667, 0.6667, 0.1672], ["Ga", 0.3333, 1.0, 0.1672], ["Ga", 0.1667, 0.1667, 0.1672], ["Ga", 0.3333, 0.5, 0.1672], ["Ga", 0.5, 0.8333, 0.1672], ["Ga", 0.5, 0.3333, 0.1672], ["Ga", 0.6667, 0.6667, 0.1672], ["Ga", 0.8333, 1.0, 0.1672], ["Ga", 0.6667, 0.1667, 0.1672], ["Ga", 0.8333, 0.5, 0.1672], ["Ga", 0.0, 0.8333, 0.1672], ["Ga", 1.0, 0.3333, 0.1672], ["N", 0.0, 0.5, 0.1809], ["N", 0.1667, 0.8333, 0.1809], ["N", 0.0, 0.0, 0.1809], ["N", 0.1667, 0.3333, 0.1809], ["N", 0.3333, 0.6667, 0.1809], ["N", 0.3333, 0.1667, 0.1809], ["N", 0.5, 0.5, 0.1809], ["N", 0.6667, 0.8333, 0.1809], ["N", 0.5, 0.0, 0.1809], ["N", 0.6667, 0.3333, 0.1809], ["N", 0.8333, 0.6667, 0.1809], ["N", 0.8333, 0.1667, 0.1809], ["Ga", 0.0, 0.5, 0.2229], ["Ga", 0.1667, 0.8333, 0.2229], ["Ga", 0.0, 0.0, 0.2229], ["Ga", 0.1667, 0.3333, 0.2229], ["Ga", 0.3333, 0.6667, 0.2229], ["Ga", 0.3333, 0.1667, 0.2229], ["Ga", 0.5, 0.5, 0.2229], ["Ga", 0.6667, 0.8333, 0.2229], ["Ga", 0.5, 0.0, 0.2229], ["Ga", 0.6667, 0.3333, 0.2229], ["Ga", 0.8333, 0.6667, 0.2229], ["Ga", 0.8333, 0.1667, 0.2229], ["N", 0.1667, 0.6667, 0.2366], ["N", 0.3333, 1.0, 0.2366], ["N", 0.1667, 0.1667, 0.2366], ["N", 0.3333, 0.5, 0.2366], ["N", 0.5, 0.8333, 0.2366], ["N", 0.5, 0.3333, 0.2366], ["N", 0.6667, 0.6667, 0.2366], ["N", 0.8333, 1.0, 0.2366], ["N", 0.6667, 0.1667, 0.2366], ["N", 0.8333, 0.5, 0.2366], ["N", 0.0, 0.8333, 0.2366], ["N", 1.0, 0.3333, 0.2366], ["H", 0.3333, 1.0, 0.2585], ["H", 0.1667, 0.1667, 0.2585], ["H", 0.3333, 0.5, 0.2585], ["H", 0.5, 0.8333, 0.2585], ["H", 0.6667, 0.6667, 0.2585], ["H", 0.6667, 0.1667, 0.2585], ["H", 0.8333, 0.5, 0.2585], ["H", 0.0, 0.8333, 0.2585], ["H", 1.0, 0.3333, 0.2585], ["O", 0.3382, 0.0109, 0.738], ["Nb", 0.3226, 0.9035, 0.8749], ["Nb", 0.8121, 0.8335, 0.9405], ["O", 0.6738, 0.1422, 0.9113], ["Nb", 0.8749, 0.7963, 0.7686], ["O", 0.9874, 0.5015, 0.7438], ["O", 0.725, 0.8033, 0.7462], ["O", 0.6471, 0.5084, 0.8541], ["N", 0.1375, 0.4631, 0.6927], ["Nb", 0.6661, 0.5087, 0.9383], ["N", 0.2536, 0.5466, 0.7087], ["O", 0.508, 0.6531, 0.8607], ["O", 0.6477, 0.3048, 0.6399], ["O", 0.0434, 0.0845, 0.8466], ["O", 0.9704, 0.9577, 0.9601], ["Nb", 0.6255, 0.83, 0.7172], ["O", 0.0098, 0.6496, 0.6997], ["Nb", 0.1752, 0.1736, 0.6645], ["O", 0.0772, 0.5413, 0.8017], ["O", 0.6903, 0.9957, 0.6953], ["N", 0.8124, 0.165, 0.6449], ["Nb", 0.8626, 0.9284, 0.8412], ["O", 0.5059, 0.1204, 0.7836], ["Nb", 0.3242, 0.8258, 0.9418], ["O", 0.5218, 0.1755, 0.6933], ["O", 0.9808, 0.4946, 0.9618], ["O", 0.4975, 0.4779, 0.9598], ["O", 0.2122, 0.7528, 0.7544], ["O", 0.6896, 0.5336, 0.6921], ["Hf", 0.8332, 0.0009, 0.6648], ["O", 0.1825, 0.8346, 0.6402], ["Nb", 0.149, 0.6483, 0.7215], ["O", 0.3246, 0.3495, 0.6862], ["O", 0.4296, 0.2864, 0.7464], ["O", 0.5336, 0.4171, 0.7976], ["O", 0.1801, 0.8225, 0.9612], ["Hf", 0.5048, 0.1716, 0.9348], ["O", 0.501, 0.541, 0.6443], ["O", 0.7484, 0.9923, 0.8561], ["O", 0.006, 0.1764, 0.6825], ["O", 0.1926, 0.7567, 0.8509], ["Nb", 0.3899, 0.6366, 0.8903], ["Nb", 0.9848, 0.3438, 0.6677], ["N", 0.6815, 0.3424, 0.9572], ["Nb", 0.3295, 0.8343, 0.6578], ["O", 0.0084, 0.7043, 0.8986], ["Nb", 0.684, 0.658, 0.6658], ["Nb", 0.934, 0.5498, 0.7822], ["O", 0.0022, 0.4718, 0.64], ["O", 0.2845, 0.0513, 0.8617], ["O", 0.4823, 0.9976, 0.9607], ["O", 0.3584, 0.492, 0.9124], ["Nb", 0.2124, 0.1673, 0.8676], ["O", 0.3292, 0.6677, 0.6437], ["Nb", 0.6671, 0.9854, 0.8944], ["Hf", 0.4797, 0.4954, 0.8305], ["N", 0.7972, 0.6585, 0.9611], ["Nb", 0.5814, 0.3065, 0.7743], ["O", 0.8244, 0.3324, 0.6883], ["Nb", 0.6467, 0.1747, 0.6631], ["Hf", 0.8189, 0.4912, 0.7147], ["O", 0.7218, 0.6657, 0.9098], ["Nb", 0.86, 0.3554, 0.9383], ["O", 0.3625, 0.9956, 0.9128], ["O", 0.026, 0.9287, 0.755], ["O", 0.3018, 0.1712, 0.6394], ["O", 0.4905, 0.3273, 0.9153], ["O", 0.9415, 0.7084, 0.7981], ["N", 0.2682, 0.7337, 0.9029], ["O", 0.6777, 0.8346, 0.9622], ["O", 0.8061, 0.6558, 0.6399], ["N", 0.3489, 0.1814, 0.9593], ["O", 0.6856, 0.3372, 0.7406], ["Nb", 0.8016, 0.5909, 0.8766], ["O", 0.9939, 0.4261, 0.9059], ["O", 0.7709, 0.4603, 0.9084], ["O", 0.5132, 0.8618, 0.7426], ["O", 0.1779, 0.3484, 0.6429], ["O", 0.4974, 0.9457, 0.866], ["O", 0.5163, 0.6716, 0.6919], ["O", 0.6952, 0.8357, 0.6403], ["O", 0.9157, 0.5339, 0.8568], ["Nb", 0.3338, 0.5116, 0.6732], ["N", 0.4974, 0.9996, 0.6447], ["O", 0.8125, 0.9623, 0.9099], ["O", 0.3263, 0.3333, 0.8502], ["O", 0.1932, 0.1922, 0.9058], ["O", 0.2016, 0.0823, 0.6958], ["O", 0.7698, 0.3998, 0.7942], ["O", 0.3697, 0.56, 0.8095], ["O", 0.3733, 0.8278, 0.8045], ["O", 0.5286, 0.8189, 0.9111], ["O", 0.3449, 0.6948, 0.9622], ["Hf", 0.2576, 0.6427, 0.8215], ["O", 0.8511, 0.2093, 0.9594], ["O", 0.0106, 0.028, 0.6414], ["Nb", 0.3194, 0.3118, 0.9381], ["Nb", 0.0708, 0.593, 0.8835], ["O", 0.3, 0.8105, 0.6962], ["O", 0.2272, 0.5533, 0.8635], ["O", 0.7873, 0.825, 0.6897], ["O", 0.8601, 0.7847, 0.8603], ["Hf", 0.4031, 0.917, 0.7676], ["Nb", 0.3757, 0.1587, 0.7168], ["O", 0.1967, 0.3318, 0.9618], ["O", 0.8383, 0.6198, 0.7496], ["O", 0.8263, 0.8796, 0.8032]]}, "structure_after_r2scan": {"lattice_angstrom": [[9.567, 5.524, 0.0], [-9.567, 5.524, 0.0], [0.0, 0.0, 46.608]], "sites_fractional": [["Ga", 0.9997, 0.4984, 0.6008], ["Ga", 0.1676, 0.8351, 0.6007], ["Ga", 0.0017, 0.0032, 0.6011], ["Ga", 0.1667, 0.3355, 0.602], ["Ga", 0.3341, 0.6665, 0.6019], ["Ga", 0.3322, 0.1681, 0.6008], ["Ga", 0.5008, 0.5048, 0.6035], ["Ga", 0.6683, 0.8337, 0.6013], ["Ga", 0.5022, 0.0033, 0.6036], ["Ga", 0.6667, 0.3337, 0.6009], ["Ga", 0.8323, 0.667, 0.6007], ["Ga", 0.8307, 0.1659, 0.6025], ["N", 0.1673, 0.6665, 0.5882], ["N", 0.3355, 0.0028, 0.5881], ["N", 0.1663, 0.1698, 0.5873], ["N", 0.3341, 0.5013, 0.5887], ["N", 0.5003, 0.8346, 0.5889], ["N", 0.5004, 0.3379, 0.5892], ["N", 0.6652, 0.666, 0.5875], ["N", 0.8342, 0.0013, 0.5878], ["N", 0.6655, 0.1667, 0.5878], ["N", 0.8335, 0.5006, 0.588], ["N", 0.0004, 0.8348, 0.5886], ["N", 0.9991, 0.3308, 0.5878], ["Ga", 0.167, 0.6664, 0.5462], ["Ga", 0.3345, 0.0007, 0.5463], ["Ga", 0.1664, 0.1673, 0.546], ["Ga", 0.3336, 0.5001, 0.5465], ["Ga", 0.5002, 0.834, 0.5467], ["Ga", 0.5001, 0.3346, 0.5467], ["Ga", 0.6659, 0.6664, 0.5461], ["Ga", 0.8335, 0.0005, 0.5463], ["Ga", 0.6664, 0.166, 0.5463], ["Ga", 0.8333, 0.4999, 0.5461], ["Ga", 0.0001, 0.8338, 0.5462], ["Ga", 0.9997, 0.3321, 0.5463], ["N", 0.0, 0.5, 0.5325], ["N", 0.1667, 0.8333, 0.5325], ["N", 0.0, 0.0, 0.5325], ["N", 0.1667, 0.3333, 0.5325], ["N", 0.3333, 0.6667, 0.5325], ["N", 0.3333, 0.1667, 0.5325], ["N", 0.5, 0.5, 0.5325], ["N", 0.6667, 0.8333, 0.5325], ["N", 0.5, 0.0, 0.5325], ["N", 0.6667, 0.3333, 0.5325], ["N", 0.8333, 0.6667, 0.5325], ["N", 0.8333, 0.1667, 0.5325], ["Ga", 0.0, 0.5, 0.4905], ["Ga", 0.1667, 0.8333, 0.4905], ["Ga", 0.0, 0.0, 0.4905], ["Ga", 0.1667, 0.3333, 0.4905], ["Ga", 0.3333, 0.6667, 0.4905], ["Ga", 0.3333, 0.1667, 0.4905], ["Ga", 0.5, 0.5, 0.4905], ["Ga", 0.6667, 0.8333, 0.4905], ["Ga", 0.5, 0.0, 0.4905], ["Ga", 0.6667, 0.3333, 0.4905], ["Ga", 0.8333, 0.6667, 0.4905], ["Ga", 0.8333, 0.1667, 0.4905], ["N", 0.1667, 0.6667, 0.4768], ["N", 0.3333, 1.0, 0.4768], ["N", 0.1667, 0.1667, 0.4768], ["N", 0.3333, 0.5, 0.4768], ["N", 0.5, 0.8333, 0.4768], ["N", 0.5, 0.3333, 0.4768], ["N", 0.6667, 0.6667, 0.4768], ["N", 0.8333, 1.0, 0.4768], ["N", 0.6667, 0.1667, 0.4768], ["N", 0.8333, 0.5, 0.4768], ["N", 0.0, 0.8333, 0.4768], ["N", 1.0, 0.3333, 0.4768], ["Ga", 0.1667, 0.6667, 0.4348], ["Ga", 0.3333, 1.0, 0.4348], ["Ga", 0.1667, 0.1667, 0.4348], ["Ga", 0.3333, 0.5, 0.4348], ["Ga", 0.5, 0.8333, 0.4348], ["Ga", 0.5, 0.3333, 0.4348], ["Ga", 0.6667, 0.6667, 0.4348], ["Ga", 0.8333, 1.0, 0.4348], ["Ga", 0.6667, 0.1667, 0.4348], ["Ga", 0.8333, 0.5, 0.4348], ["Ga", 0.0, 0.8333, 0.4348], ["Ga", 1.0, 0.3333, 0.4348], ["N", 0.0, 0.5, 0.4211], ["N", 0.1667, 0.8333, 0.4211], ["N", 0.0, 0.0, 0.4211], ["N", 0.1667, 0.3333, 0.4211], ["N", 0.3333, 0.6667, 0.4211], ["N", 0.3333, 0.1667, 0.4211], ["N", 0.5, 0.5, 0.4211], ["N", 0.6667, 0.8333, 0.4211], ["N", 0.5, 0.0, 0.4211], ["N", 0.6667, 0.3333, 0.4211], ["N", 0.8333, 0.6667, 0.4211], ["N", 0.8333, 0.1667, 0.4211], ["Ga", 0.0, 0.5, 0.3791], ["Ga", 0.1667, 0.8333, 0.3791], ["Ga", 0.0, 0.0, 0.3791], ["Ga", 0.1667, 0.3333, 0.3791], ["Ga", 0.3333, 0.6667, 0.3791], ["Ga", 0.3333, 0.1667, 0.3791], ["Ga", 0.5, 0.5, 0.3791], ["Ga", 0.6667, 0.8333, 0.3791], ["Ga", 0.5, 0.0, 0.3791], ["Ga", 0.6667, 0.3333, 0.3791], ["Ga", 0.8333, 0.6667, 0.3791], ["Ga", 0.8333, 0.1667, 0.3791], ["N", 0.1667, 0.6667, 0.3654], ["N", 0.3333, 1.0, 0.3654], ["N", 0.1667, 0.1667, 0.3654], ["N", 0.3333, 0.5, 0.3654], ["N", 0.5, 0.8333, 0.3654], ["N", 0.5, 0.3333, 0.3654], ["N", 0.6667, 0.6667, 0.3654], ["N", 0.8333, 1.0, 0.3654], ["N", 0.6667, 0.1667, 0.3654], ["N", 0.8333, 0.5, 0.3654], ["N", 0.0, 0.8333, 0.3654], ["N", 1.0, 0.3333, 0.3654], ["H", 0.3333, 1.0, 0.3435], ["H", 0.1667, 0.1667, 0.3435], ["H", 0.3333, 0.5, 0.3435], ["H", 0.5, 0.8333, 0.3435], ["H", 0.6667, 0.6667, 0.3435], ["H", 0.6667, 0.1667, 0.3435], ["H", 0.8333, 0.5, 0.3435], ["H", 0.0, 0.8333, 0.3435], ["H", 1.0, 0.3333, 0.3435], ["Ga", 0.9997, 0.5004, 0.0013], ["Ga", 0.1656, 0.8312, 0.001], ["Ga", 0.999, 0.9966, 0.9996], ["Ga", 0.1678, 0.3319, 0.0007], ["Ga", 0.3344, 0.6661, 0.0014], ["Ga", 0.3331, 0.1647, 0.9993], ["Ga", 0.5007, 0.4983, 0.0002], ["Ga", 0.6658, 0.8327, 0.0022], ["Ga", 0.4995, 0.9997, 0.0008], ["Ga", 0.6684, 0.3343, 0.9987], ["Ga", 0.8314, 0.6645, 0.0005], ["Ga", 0.8355, 0.1694, 0.9991], ["N", 0.1667, 0.665, 0.0143], ["N", 0.3322, 0.9987, 0.0141], ["N", 0.1649, 0.1628, 0.0134], ["N", 0.3349, 0.4998, 0.0137], ["N", 0.5005, 0.8345, 0.0144], ["N", 0.5013, 0.3321, 0.0138], ["N", 0.6641, 0.6652, 0.0146], ["N", 0.8348, 0.0027, 0.0132], ["N", 0.6676, 0.1667, 0.013], ["N", 0.8326, 0.499, 0.0143], ["N", 0.9995, 0.8311, 0.0138], ["N", 0.0024, 0.3338, 0.0136], ["Ga", 0.1665, 0.6665, 0.0561], ["Ga", 0.3332, 0.0003, 0.0558], ["Ga", 0.1666, 0.1658, 0.0554], ["Ga", 0.334, 0.5, 0.0558], ["Ga", 0.5001, 0.8339, 0.0562], ["Ga", 0.5005, 0.3331, 0.0554], ["Ga", 0.6661, 0.6659, 0.0561], ["Ga", 0.8342, 0.0012, 0.0555], ["Ga", 0.667, 0.1672, 0.0553], ["Ga", 0.8326, 0.4996, 0.0558], ["Ga", 0.9999, 0.833, 0.0557], ["Ga", 0.0003, 0.3333, 0.0557], ["N", 0.0, 0.5, 0.0695], ["N", 0.1667, 0.8333, 0.0695], ["N", 0.0, 0.0, 0.0695], ["N", 0.1667, 0.3333, 0.0695], ["N", 0.3333, 0.6667, 0.0695], ["N", 0.3333, 0.1667, 0.0695], ["N", 0.5, 0.5, 0.0695], ["N", 0.6667, 0.8333, 0.0695], ["N", 0.5, 0.0, 0.0695], ["N", 0.6667, 0.3333, 0.0695], ["N", 0.8333, 0.6667, 0.0695], ["N", 0.8333, 0.1667, 0.0695], ["Ga", 0.0, 0.5, 0.1114], ["Ga", 0.1667, 0.8333, 0.1114], ["Ga", 0.0, 0.0, 0.1114], ["Ga", 0.1667, 0.3333, 0.1114], ["Ga", 0.3333, 0.6667, 0.1114], ["Ga", 0.3333, 0.1667, 0.1114], ["Ga", 0.5, 0.5, 0.1114], ["Ga", 0.6667, 0.8333, 0.1114], ["Ga", 0.5, 0.0, 0.1114], ["Ga", 0.6667, 0.3333, 0.1114], ["Ga", 0.8333, 0.6667, 0.1114], ["Ga", 0.8333, 0.1667, 0.1114], ["N", 0.1667, 0.6667, 0.1252], ["N", 0.3333, 1.0, 0.1252], ["N", 0.1667, 0.1667, 0.1252], ["N", 0.3333, 0.5, 0.1252], ["N", 0.5, 0.8333, 0.1252], ["N", 0.5, 0.3333, 0.1252], ["N", 0.6667, 0.6667, 0.1252], ["N", 0.8333, 1.0, 0.1252], ["N", 0.6667, 0.1667, 0.1252], ["N", 0.8333, 0.5, 0.1252], ["N", 0.0, 0.8333, 0.1252], ["N", 1.0, 0.3333, 0.1252], ["Ga", 0.1667, 0.6667, 0.1672], ["Ga", 0.3333, 1.0, 0.1672], ["Ga", 0.1667, 0.1667, 0.1672], ["Ga", 0.3333, 0.5, 0.1672], ["Ga", 0.5, 0.8333, 0.1672], ["Ga", 0.5, 0.3333, 0.1672], ["Ga", 0.6667, 0.6667, 0.1672], ["Ga", 0.8333, 1.0, 0.1672], ["Ga", 0.6667, 0.1667, 0.1672], ["Ga", 0.8333, 0.5, 0.1672], ["Ga", 0.0, 0.8333, 0.1672], ["Ga", 1.0, 0.3333, 0.1672], ["N", 0.0, 0.5, 0.1809], ["N", 0.1667, 0.8333, 0.1809], ["N", 0.0, 0.0, 0.1809], ["N", 0.1667, 0.3333, 0.1809], ["N", 0.3333, 0.6667, 0.1809], ["N", 0.3333, 0.1667, 0.1809], ["N", 0.5, 0.5, 0.1809], ["N", 0.6667, 0.8333, 0.1809], ["N", 0.5, 0.0, 0.1809], ["N", 0.6667, 0.3333, 0.1809], ["N", 0.8333, 0.6667, 0.1809], ["N", 0.8333, 0.1667, 0.1809], ["Ga", 0.0, 0.5, 0.2229], ["Ga", 0.1667, 0.8333, 0.2229], ["Ga", 0.0, 0.0, 0.2229], ["Ga", 0.1667, 0.3333, 0.2229], ["Ga", 0.3333, 0.6667, 0.2229], ["Ga", 0.3333, 0.1667, 0.2229], ["Ga", 0.5, 0.5, 0.2229], ["Ga", 0.6667, 0.8333, 0.2229], ["Ga", 0.5, 0.0, 0.2229], ["Ga", 0.6667, 0.3333, 0.2229], ["Ga", 0.8333, 0.6667, 0.2229], ["Ga", 0.8333, 0.1667, 0.2229], ["N", 0.1667, 0.6667, 0.2366], ["N", 0.3333, 1.0, 0.2366], ["N", 0.1667, 0.1667, 0.2366], ["N", 0.3333, 0.5, 0.2366], ["N", 0.5, 0.8333, 0.2366], ["N", 0.5, 0.3333, 0.2366], ["N", 0.6667, 0.6667, 0.2366], ["N", 0.8333, 1.0, 0.2366], ["N", 0.6667, 0.1667, 0.2366], ["N", 0.8333, 0.5, 0.2366], ["N", 0.0, 0.8333, 0.2366], ["N", 1.0, 0.3333, 0.2366], ["H", 0.3333, 1.0, 0.2585], ["H", 0.1667, 0.1667, 0.2585], ["H", 0.3333, 0.5, 0.2585], ["H", 0.5, 0.8333, 0.2585], ["H", 0.6667, 0.6667, 0.2585], ["H", 0.6667, 0.1667, 0.2585], ["H", 0.8333, 0.5, 0.2585], ["H", 0.0, 0.8333, 0.2585], ["H", 1.0, 0.3333, 0.2585], ["O", 0.331, 0.0092, 0.7392], ["Nb", 0.317, 0.8988, 0.8749], ["Nb", 0.8114, 0.8315, 0.9406], ["O", 0.6744, 0.1434, 0.9115], ["Nb", 0.8823, 0.8042, 0.7684], ["O", 0.9887, 0.5044, 0.7439], ["O", 0.7312, 0.8103, 0.7459], ["O", 0.6627, 0.5319, 0.8532], ["N", 0.1466, 0.4698, 0.6894], ["Nb", 0.6671, 0.508, 0.937], ["N", 0.246, 0.5375, 0.711], ["O", 0.5062, 0.658, 0.8602], ["O", 0.6551, 0.3079, 0.6404], ["O", 0.045, 0.0977, 0.8464], ["O", 0.9699, 0.9574, 0.9603], ["Nb", 0.6291, 0.8347, 0.7171], ["O", 0.0163, 0.6475, 0.6985], ["Nb", 0.1759, 0.178, 0.6648], ["O", 0.085, 0.5444, 0.8018], ["O", 0.6951, 0.0013, 0.6953], ["N", 0.8146, 0.1592, 0.6435], ["Nb", 0.8671, 0.9333, 0.8416], ["O", 0.5151, 0.1238, 0.7822], ["Nb", 0.3229, 0.8239, 0.9416], ["O", 0.5133, 0.1682, 0.6938], ["O", 0.9802, 0.4919, 0.9616], ["O", 0.4992, 0.477, 0.9598], ["O", 0.2151, 0.7514, 0.7552], ["O", 0.6914, 0.538, 0.6921], ["Hf", 0.8365, 0.0009, 0.6649], ["O", 0.1864, 0.832, 0.64], ["Nb", 0.158, 0.6496, 0.7212], ["O", 0.3269, 0.3513, 0.6855], ["O", 0.4343, 0.2875, 0.7464], ["O", 0.5436, 0.4226, 0.7975], ["O", 0.1793, 0.8208, 0.9612], ["Hf", 0.5047, 0.169, 0.9342], ["O", 0.5043, 0.5414, 0.6437], ["O", 0.744, 0.9867, 0.8566], ["O", 0.0057, 0.1765, 0.6826], ["O", 0.1952, 0.752, 0.8505], ["Nb", 0.3917, 0.6367, 0.8904], ["Nb", 0.973, 0.3383, 0.6665], ["N", 0.6805, 0.3408, 0.957], ["Nb", 0.3357, 0.8378, 0.6585], ["O", 0.0154, 0.7032, 0.8974], ["Nb", 0.6835, 0.6585, 0.6655], ["Nb", 0.9447, 0.5575, 0.7815], ["O", 0.9921, 0.4686, 0.6393], ["O", 0.2734, 0.0429, 0.8619], ["O", 0.4819, 0.9967, 0.9606], ["O", 0.3657, 0.4919, 0.9121], ["Nb", 0.2149, 0.1706, 0.8667], ["O", 0.3374, 0.6722, 0.6431], ["Nb", 0.6661, 0.9844, 0.8945], ["Hf", 0.4888, 0.4994, 0.8295], ["N", 0.7986, 0.656, 0.9608], ["Nb", 0.5866, 0.3099, 0.773], ["O", 0.8264, 0.3373, 0.6911], ["Nb", 0.6612, 0.185, 0.665], ["Hf", 0.8275, 0.502, 0.7143], ["O", 0.726, 0.6692, 0.9096], ["Nb", 0.8589, 0.3518, 0.9381], ["O", 0.3597, 0.9923, 0.913], ["O", 0.0313, 0.9422, 0.7554], ["O", 0.3001, 0.1718, 0.6392], ["O", 0.4932, 0.3263, 0.9152], ["O", 0.9549, 0.7198, 0.7973], ["N", 0.2679, 0.7293, 0.903], ["O", 0.6751, 0.8297, 0.9624], ["O", 0.8075, 0.6571, 0.6398], ["N", 0.3493, 0.1798, 0.959], ["O", 0.6925, 0.345, 0.7402], ["Nb", 0.8144, 0.6012, 0.8766], ["O", 0.9917, 0.4191, 0.9059], ["O", 0.7746, 0.4626, 0.9082], ["O", 0.5174, 0.8655, 0.7427], ["O", 0.1742, 0.3481, 0.6425], ["O", 0.4936, 0.9456, 0.8668], ["O", 0.516, 0.6761, 0.6922], ["O", 0.6972, 0.8358, 0.6401], ["O", 0.9177, 0.5288, 0.8568], ["Nb", 0.3326, 0.515, 0.6741], ["N", 0.4989, 0.0005, 0.6452], ["O", 0.81, 0.9614, 0.9105], ["O", 0.3426, 0.3323, 0.8496], ["O", 0.1989, 0.198, 0.905], ["O", 0.1985, 0.0827, 0.6955], ["O", 0.7801, 0.4099, 0.7931], ["O", 0.3747, 0.5593, 0.809], ["O", 0.3787, 0.8288, 0.8044], ["O", 0.5281, 0.8184, 0.9115], ["O", 0.3453, 0.6947, 0.9622], ["Hf", 0.2649, 0.6441, 0.821], ["O", 0.8495, 0.2064, 0.9596], ["O", 0.0109, 0.0285, 0.641], ["Nb", 0.3206, 0.3122, 0.9379], ["Nb", 0.0722, 0.5832, 0.8826], ["O", 0.3093, 0.8135, 0.6973], ["O", 0.2252, 0.5481, 0.8638], ["O", 0.7871, 0.8252, 0.6896], ["O", 0.8788, 0.7983, 0.8615], ["Hf", 0.4047, 0.9179, 0.7673], ["Nb", 0.372, 0.1553, 0.7169], ["O", 0.198, 0.331, 0.9618], ["O", 0.8484, 0.6314, 0.7491], ["O", 0.8271, 0.8776, 0.8044]]}, "definitions": "The barrier for holes is the channel's valence edge less the insulator's, and that for electrons is the insulator's conduction edge less the channel's. By our own rule, the glass's valence edge passes over one filled level for every 20 anions, which in oxides usually puts it 0.2 to 0.7 eV under the highest, and with nitrogen can put it further. Its conduction edge passes over up to as many empty levels that are spread over fewer than ten atoms.", "run_times": ["r²SCAN and HSE06 on the channel's crystal (4 atoms): 11 s on 16 vCPUs (Intel Xeon).", "melt, quench and vibrations of the glass with PET-MAD, 6 runs (99 atoms): 2,273 to 2,550 s each on 4 vCPUs (AMD EPYC).", "r²SCAN relaxation of the glass in the DFT code, 6 runs (99 atoms): 196 to 606 s each on 16 vCPUs (AMD EPYC, Intel Xeon).", "levels of the glass in the DFT code, once with HSE06 and twice with dielectric-dependent PBE0, 6 runs (99 atoms): 346 to 867 s each on 16 vCPUs (AMD EPYC, Intel Xeon).", "melt and quench of the insulator on the channel with PET-MAD, 10 runs (275 atoms): 604 to 2,128 s each on 16 vCPUs (AMD EPYC, Intel Xeon).", "r²SCAN relaxation of the stack in the DFT code, 10 runs (365 atoms): 422 to 1,528 s each on 16 vCPUs (AMD EPYC, Intel Xeon)."]}